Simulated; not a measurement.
{"formula": "LuPa2O6", "space_group": "Immm", "property": "magnetic ordering temperature, exchange couplings and magnons", "method": {"name": "r²SCAN linear response, with a classical Monte Carlo", "program": "The DFT code and UppASD 6.0.2", "known_error": "Our tests had too few crystals with such spins to give its error, but a weak ferromagnet's temperature can be over ten times too high."}, "notes": ["These values belong to the calculated collinear order, which may well not be the real one, and another order would have others.", "The spins are turned slightly, with all the electrons free to relax, and the energy is mapped on E = −Σ J e·e over pairs of unit vectors, so a positive J favours parallel spins.", "The response is on a k-mesh of 972 points, with 102 empty bands and a smearing of 0.1 eV.", "The Curie–Weiss temperature is much rougher than an ordering temperature, and can have the wrong sign where couplings compete.", "The remaining notes are on the crystal's structure and ground state.", "Few compounds of Pa have been made, so a missing competing phase is likelier than usual.", "A partly filled 5f shell has several states in r²SCAN, and a calculation can end in one that is up to 0.1 eV per atom above the lowest, with another gap and another ranking of the magnetic orders.", "r²SCAN can give a metal moments that are too large, or that the real one lacks, and can choose the wrong order."], "caution": "Some of these results are doubtful; see the notes after them.", "values": {"curie_temperature_K": null}, "structure": {"cell": {"a": 3.829, "b": 5.369, "c": 11.34}, "sites": [["Lu", "2a", 0, 0, 0], ["Pa", "4i", 0, 0, 0.336], ["O", "4h", 0, 0.2481, 0.5], ["O", "8l", 0, 0.2508, 0.168]], "relaxed_in": "r²SCAN", "starting_structure": "a calculated one, made by putting other elements into a structure from the Materials Project or the Crystallography Open Database and relaxing it with the learned potential PET-OMat"}, "ground_state": {"method": "r²SCAN", "program": "dft", "energy_above_hull_meV_per_atom": 0, "magnetic_order": "ferromagnetic"}, "notes_on_the_results": {"notes": ["Because of the f moments of Pa, none of the figures below is given as a value.", "An oxide or a halide without a gap is often a false metal, whose couplings can be far from the real crystal's.", "In this calculation it is a metal. Its spins are Pa 0.50 μB, with what they induce around them. Spin–orbit coupling is left out, and the functional describes the f moments of Pa badly, so what follows may be far from the truth.", "The chief couplings in meV, each with the first atom's number of such neighbours: Pa–Pa +4.4 (1 at 3.72 Å), +27.9 (2 at 3.83 Å), +3.9 (4 at 3.83 Å), +0.9 (2 at 5.34 Å), +0.38 (8 at 6.56 Å), −0.9 (4 at 6.63 Å), −1.4 (2 at 7.66 Å).", "All of one atom's couplings add up to: Pa +71.4 meV. The model fades them out between 7 and 14 Å, and each sum is of the faded ones, though the chief couplings are given whole.", "In the model this order is stable against every small turn, so no spiral, canting or other order lies lower.", "In a classical Monte Carlo (UppASD) it orders at 148 K, against 276 K in mean field. Moments this small change their size as they turn, which the model leaves out, so the temperatures may be wrong by a factor of two or more. The Curie–Weiss temperature is +276 K.", "Magnons, by UppASD's linear spin-wave theory without anisotropy: their band is 530 meV wide, and the stiffness D of ħω = Dq² is 383 meV Å², the geometric mean of three principal values that run from 180 to 1000. That is an exchange stiffness A of 1.3 pJ/m. The higher magnons would be broadened by the electrons' spin flips. The model holds these small moments at a fixed size, so its magnons may be far off.", "The remaining notes are on the crystal's structure and ground state.", "The ground state's moments on protactinium are the spins alone, without the orbital moments that spin–orbit coupling brings. The real moments on protactinium, and their order, may be quite different, or they may vanish.", "r²SCAN puts the filled 5f levels of protactinium too high and the empty ones too low, which can close a gap, and then makes its magnetic order unreliable. Such salts are usually insulators, so the real crystal may well have a gap.", "Spin–orbit coupling takes the ground state's density of states at the Fermi level from 0.33 to 0.60 per eV per atom. So large a change may come from a sharp peak, and is then unreliable."]}, "run_times": {"this_property": ["r²SCAN single point (9 atoms, 128 k-points, spin-polarised, light settings): 22 s on 4 vCPUs (Intel Xeon).", "r²SCAN single point with exchange couplings (9 atoms, 972 k-points, spin-polarised): 36 min on 16 vCPUs (Intel Xeon).", "UppASD, classical Heisenberg Monte Carlo temperature scan with the model's ground state and spin waves (2 spins and 210 couplings per cell, supercells of some thousands of spins): 14 s on 16 vCPUs (Intel Xeon).", "Together these used 9.8 vCPU-hours."]}}